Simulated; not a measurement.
{"formula": "InCrTeO6", "space_group": "P-31c", "property": "electronic permittivity and Born charges", "method": {"name": "HSE06 perturbation theory, with the ions held, on the structure from r²SCAN+U (U = 1 eV on Cr), in its magnetic order and averaged over that order's domains", "program": "dft", "known_error": "In our tests of HSE06 on 15 magnetic insulators, beside four in which it gave no value or didn't finish, the electronic permittivity was typically 6% from the measured one, and no crystal's mean error was much over 10%, except in two compounds of Eu, whose values were 20 and 51% too high."}, "notes": ["The indices and the reflectance, at normal incidence, hold well below the gap and above the vibrations, and the polarisability is by Clausius and Mossotti's relation. A single permittivity is a mean over directions, and the single index and the reflectance follow from the mean electronic permittivity. The principal indices are listed lowest first, and the birefringence is their spread.", "Tensors have x along a and y in the plane of a and b, and a Born tensor is that of the atom at its site's listed position, with a row for each direction of the field.", "The structure's stability wasn't tested in HSE06.", "The values leave out spin–orbit coupling.", "The remaining notes are on the crystal's structure and ground state.", "In our tests on oxides, the gap in r²SCAN with a U missed measured ones by 0.5 eV on average, and was about as often too wide as too narrow.", "r²SCAN+U can choose the wrong magnetic order, or give one to a crystal that really has none."], "caution": "Some of these results are doubtful; see the notes after them.", "values": {"electronic_permittivity": 4.13, "refractive_index": 2.03, "principal_refractive_indices": [1.917, 2.087, 2.087], "birefringence": 0.17, "reflectance_below_the_gap": 0.116, "electronic_polarisability_Å3_per_formula_unit": 12.6, "electronic_permittivity_tensor": [[4.36, 0, 0], [0, 4.36, 0], [0, 0, 3.68]], "born_charges_e": [{"site": "In", "mean": 3.9, "tensor": [[3.72, -0.15, 0], [0.15, 3.72, 0], [0, 0, 4.27]]}, {"site": "Cr", "mean": 3.01, "tensor": [[3.5, 0, 0], [0, 3.5, 0], [0, 0, 2.03]]}, {"site": "Te", "mean": 5.1, "tensor": [[5.62, 0, 0], [0, 5.62, 0], [0, 0, 4.06]]}, {"site": "O", "mean": -2.0, "tensor": [[-2.3, -0.22, 0.4], [-0.19, -1.98, -0.54], [0.29, -0.62, -1.73]]}]}, "structure": {"cell": {"a": 5.097, "c": 9.161}, "sites": [["In", "2b", 0, 0, 0], ["Cr", "2c", "1/3", "2/3", 0.25], ["Te", "2d", "2/3", "1/3", 0.25], ["O", "12i", 0.0077, 0.3594, 0.6351]], "relaxed_in": "r²SCAN+U (U = 1 eV on Cr)", "starting_structure": "a calculated one from the Open Quantum Materials Database"}, "ground_state": {"method": "r²SCAN+U", "program": "dft", "energy_above_hull_meV_per_atom": 13, "magnetic_order": "antiferromagnetic"}, "notes_on_the_results": {"notes": ["Those differ slightly, which adds to the error of any difference between the runs, and can by itself fail a check.", "The field's k-mesh was a little too coarse. So HSE06's response is corrected by half of the change that PBEsol+U shows from that mesh to a converged one, since HSE06's electronic permittivity changed by about that share in our tests. Uncorrected, the mean electronic permittivity is 4.10."]}, "run_times": {"this_property": ["HSE06 single point (36 atoms, 12 k-points, spin-polarised): 47 s on 16 vCPUs (AMD EPYC).", "HSE06 DFPT permittivity and Born charges with their ground state (36 atoms, 12 k-points, spin-polarised): 46 min on 32 vCPUs (AMD EPYC).", "PBEsol+U single point (36 atoms, 24 k-points, spin-polarised): 23 s on 4 vCPUs (AMD EPYC).", "PBEsol+U single point (36 atoms, 90 k-points, spin-polarised): 22 s on 16 vCPUs (AMD EPYC).", "PBEsol+U single point with band energies, 2 runs (36 atoms, 90 k-points, spin-polarised): 19 s (bands at 10 k-points) and 36 s (bands at 47 k-points) on 16 vCPUs (AMD EPYC).", "PBEsol+U DFPT permittivity and Born charges with their ground state (36 atoms, 12 k-points, spin-polarised): 3.0 min on 16 vCPUs (AMD EPYC).", "PBEsol+U DFPT permittivity and Born charges with their ground state (36 atoms, 45 k-points, further k-points of its own for the field's response, spin-polarised): 1.8 min on 16 vCPUs (AMD EPYC).", "Together these used 26 vCPU-hours."]}}